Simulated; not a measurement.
{"formula": "KIn2AcBr6", "space_group": "R3", "property": "Bader charges", "method": {"name": "r²SCAN+rVV10, with Bader's analysis of the density", "program": "our DFT code", "known_error": "In our tests on over 100 crystals, our DFT code's and VASP's mean charges of an element differed by 0.01 e in the median, and by about 0.3 e at most, in perchlorates, where our DFT code's match a calculation with all the electrons."}, "notes": ["A Bader charge is not an oxidation state: in a salt it's usually smaller, and in an alloy it also counts how the atoms share the space.", "Our own script averages the atoms' charges, and gives any maximum of the density on a bond between two like atoms of a non-metal or metalloid to those atoms.", "The values leave out spin–orbit coupling.", "The remaining notes are on the crystal's structure and ground state.", "The gap of a halide in r²SCAN+rVV10 is typically 25 to 35% too narrow, by our tests."], "caution": "The crystal's structure or ground state is in some doubt; see the notes after the results.", "values": {"mean_charges_e": {"K": 0.85, "In": 0.73, "Ac": 2.16, "Br": -0.75}, "mean_basin_volumes_Å3": {"K": 21.7, "In": 34.5, "Ac": 26.3, "Br": 43.0}}, "structure": {"cell": {"a": 8.392, "c": 18.939}, "sites": [["K", "3a", 0, 0, 0], ["In", "3a", 0, 0, 0.2292], ["In", "3a", 0, 0, 0.7436], ["Ac", "3a", 0, 0, 0.5176], ["Br", "9b", 0.0199, 0.4016, 0.7819], ["Br", "9b", 0.0008, 0.73, 0.6252]], "relaxed_in": "r²SCAN+rVV10", "starting_structure": "a calculated one from the Alexandria database"}, "ground_state": {"method": "r²SCAN+rVV10", "program": "our DFT code", "energy_above_hull_meV_per_atom": 96, "magnetic_order": "none"}, "notes_on_the_results": {"notes": ["The basins leave out 3% of the cell, where the density is under 0.001 electrons per bohr³.", "The remaining notes are on the crystal's structure and ground state.", "The crystal's relaxation moved far from the starting structure."]}, "run_times": {"this_property": ["Our DFT code, r²SCAN+rVV10 single point with Bader charges (10 atoms, 98 k-points): 71 s on 4 vCPUs (Intel Xeon)."]}}